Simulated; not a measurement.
{"formula": "Pr3BiO7", "space_group": "Cmcm", "property": "effective masses", "method": {"name": "r²SCAN without spin–orbit coupling or phonons, as the bare bands' conductivity masses, averaged over each edge's carriers at 300 K", "program": "Our DFT code and BoltzTraP2 26.3.1", "known_error": "We have no test with 4f electrons in the core, and in our tests against HSE06 with spin–orbit coupling, r²SCAN's mean masses were 8% off for the electrons of 12 semiconductors and 13% off for the holes of nine, which were mostly too light."}, "notes": ["A carrier's mass is the harmonic mean over directions.", "The distance to the next band is the least at one k-point, among the states within 0.1 eV of the edge.", "Spin–orbit coupling on its heavy atoms can change the masses markedly.", "Real 4f levels, which are left out, can lie within the gap, and then take the place of a band edge.", "Coordinates of k are in the reciprocal axes of the conventional cell.", "The remaining notes are on the crystal's structure and ground state.", "Pr is calculated as trivalent, with its 4f electrons held in the core, so their moment and levels are left out. Its PAW file is pslibrary's, regenerated with an added f projector that was set by agreement with VASP.", "Pr's filled 4f level can really lie above the anions' bands, and narrow the gap greatly.", "The gap in r²SCAN is typically 20 to 30% too narrow, by our tests.", "The ground state's values with spin–orbit coupling are our DFT code's without it, plus the changes that VASP finds in r²SCAN, since our DFT code can't add it with our PAW files that hold 4f electrons in the core."], "structure": {"cell": {"a": 7.817, "b": 11.097, "c": 7.929}, "sites": [["Pr", "4a", 0, 0, 0], ["Pr", "8g", 0.234, 0.2661, 0.25], ["Bi", "4b", 0, 0.5, 0], ["O", "4c", 0, 0.1344, 0.25], ["O", "4c", 0, 0.4275, 0.25], ["O", "4c", 0, 0.8702, 0.25], ["O", "16h", 0.1995, 0.3762, 0.528]], "relaxed_in": "r²SCAN", "starting_structure": "a calculated one from the Alexandria database"}, "values": {"electron_mass_mₑ": 0.73, "electron_masses_by_direction_mₑ": {"along b": 0.66, "along a": 0.74, "along c": 0.81}, "electron_density_of_states_mass_mₑ": 0.7, "effective_density_of_conduction_states_at_300_K_per_cm3": 1.5e+19, "conduction_bottom_at": "Γ", "distance_to_the_next_conduction_band_eV": 1.02, "hole_mass_mₑ": 2.0, "hole_masses_by_direction_mₑ": {"along a": 0.94, "along b": 3.3, "along c": 7.6}, "hole_density_of_states_mass_mₑ": 2.8, "effective_density_of_valence_states_at_300_K_per_cm3": 1.1e+20, "valence_top_at": "zone-boundary point k = (0, 1, 0)", "distance_to_the_next_valence_band_eV": 0.0}, "ground_state": {"method": "r²SCAN", "program": "our DFT code", "energy_above_hull_meV_per_atom": 0, "magnetic_order_without_4f_moments": "none"}, "notes_on_the_results": {"notes": ["The remaining notes are on the crystal's structure and ground state.", "An estimate puts this formula's other structure higher. It rests on a stored DFT result in VASP's r²SCAN+rVV10, shifted by a fit to the scale of our DFT code's r²SCAN. Only the shift depends on a structure that a learned potential relaxed."]}, "run_times": {"this_property": ["Our DFT code, r²SCAN single point with band energies, 5 runs (22 atoms, 36 k-points): from 10 s (bands at 36 k-points) to 40 s (bands at 320 k-points) on 16 vCPUs (Intel Xeon), summing to 2.0 min.", "BoltzTraP2, band interpolation and Boltzmann transport (22 atoms, 5 bands, 419 irreducible k-points): 4 s on 4 vCPUs (AMD EPYC).", "Together these used 32 vCPU-minutes."]}}